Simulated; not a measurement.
{"formula": "MnPtS4", "space_group": "C2/m", "property": "electric field gradients and quadrupole couplings", "method": {"name": "r²SCAN+rVV10", "program": "dft", "known_error": "In our tests on 74 crystals, none a known magnet or with a U, 83 quadrupole couplings lay typically 10% from the measured ones, but small ones can be far off, and in four salts with nearly degenerate d orbitals Fe's Mössbauer splittings were mostly 1.6 to 3 times too large."}, "notes": ["The gradients are for atoms at rest. Vzz is the tensor's principal value of largest size. A coupling is the size of eQVzz/h, for the isotope's tabulated quadrupole moment Q (Stone, IAEA, INDC(NDS)-0833, 2021). A site's number counts its element's sites in the structure's order.", "Spin–orbit coupling is left out, which can move the gradients at and beside Pt. In our tests it moved some heavy elements' by next to nothing, and Bi's in Bi₂Se₃ by over half.", "The gradients are those of the magnetic state, whose order, uneven filling of the orbitals or slight distortion can give a site a gradient or an asymmetry that the structure's symmetry forbids. Where it makes a site's atoms differ, the largest is given. An NQR line leaves out the hyperfine field of that order, which would split it.", "The remaining notes are on the crystal's structure and ground state.", "Without a U, the gap in r²SCAN+rVV10 of a compound with moments on an open d shell can be several times too narrow.", "r²SCAN+rVV10 can choose the wrong magnetic order, or give one to a crystal that really has none."], "caution": "Some of these results are doubtful; see the notes after them.", "values": {"sites": {"Mn": {"Vzz_1e21_V_per_m2": 1.2, "asymmetry": 0.26, "Vzz_axis": "at 39° to its shortest bond (to S)", "isotope": "55Mn", "quadrupole_coupling_size_MHz": 9.6, "highest_NQR_line_MHz": 2.84}, "Pt": {"Vzz_1e21_V_per_m2": null}, "S1": {"Vzz_1e21_V_per_m2": -7.13, "asymmetry": 0.53, "isotope": "33S", "quadrupole_coupling_size_MHz": 12.0, "highest_NQR_line_MHz": 6.25}, "S2": {"Vzz_1e21_V_per_m2": 6.58, "asymmetry": 0.5, "isotope": "33S", "quadrupole_coupling_size_MHz": 11.0, "highest_NQR_line_MHz": 5.74}}}, "structure": {"cell": {"a": 12.449, "b": 3.458, "c": 5.957, "beta": 118.3}, "sites": [["Mn", "2a", 0, 0, 0], ["Pt", "2d", 0, 0.5, 0.5], ["S", "4i", 0.117, 0, 0.4457], ["S", "4i", 0.3829, 0, 0.0453]], "relaxed_in": "r²SCAN+rVV10", "starting_structure": "a calculated one from the Alexandria database"}, "ground_state": {"method": "r²SCAN+rVV10", "program": "dft", "energy_above_hull_meV_per_atom": 28, "magnetic_order": "antiferromagnetic"}, "notes_on_the_results": {"notes": ["In 10²¹ V/m², Vzz comes out as +4.23 (asymmetry 0.90) at Pt. That isn't given as a value, since it's what is left of large parts that cancel, on which our codes have disagreed.", "By Löwdin's projections, Mn's d orbitals hold 5.37 electrons, and dxy + dx²−y² − (dxz + dyz)/2 − dz² is +0.02, with z along the axis of Vzz. These counts move charge from anions to cations, so they compare only between sites with like neighbours, and to about 0.03 electron. A positive imbalance makes Vzz more positive, but uneven p orbitals, which aren't counted, often outweigh it.", "Where the asymmetry is near 1, Vzz's sign and axis say little."]}, "run_times": {"this_property": ["r²SCAN+rVV10 single point with electric field gradients (12 atoms, 225 k-points, spin-polarised): 20 s on 16 vCPUs (AMD EPYC).", "r²SCAN+rVV10 single point (12 atoms, 225 k-points, spin-polarised): 21 s on 16 vCPUs (AMD EPYC).", "Together these used 11 vCPU-minutes."]}}